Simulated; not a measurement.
{"formula": "SrPd2SbAs", "space_group": "P4/nmm", "property": "electric field gradients and quadrupole couplings", "method": {"name": "r²SCAN", "program": "dft", "known_error": "In our tests on 74 crystals, 83 quadrupole couplings of various elements lay typically 10% from the measured ones, and within 25% four times in five, though small ones can be far off."}, "notes": ["The gradients are for atoms at rest. Vzz is the tensor's principal value of largest size. A coupling is the size of eQVzz/h, for the isotope's tabulated quadrupole moment Q (Stone, IAEA, INDC(NDS)-0833, 2021). A site's number counts its element's sites in the structure's order.", "Spin–orbit coupling is left out, which can move the gradients at and beside Sb. In our tests it moved some heavy elements' by next to nothing, and Bi's in Bi₂Se₃ by over half."], "caution": "Some of these results are doubtful; see the notes after them.", "values": {"sites": {"Sr": {"Vzz_1e21_V_per_m2": -0.33, "asymmetry": 0.0, "isotope": "87Sr", "quadrupole_coupling_size_MHz": 2.45, "highest_NQR_line_MHz": 0.409}, "Pd1": {"Vzz_1e21_V_per_m2": null}, "Pd2": {"Vzz_1e21_V_per_m2": null}, "Sb": {"Vzz_1e21_V_per_m2": 5.19, "asymmetry": 0.0, "isotope": "121Sb", "quadrupole_coupling_size_MHz": 68.2, "highest_NQR_line_MHz": 20.5}, "As": {"Vzz_1e21_V_per_m2": -10.8, "asymmetry": 0.0, "Vzz_axis": "along c", "isotope": "75As", "quadrupole_coupling_size_MHz": 81.2, "highest_NQR_line_MHz": 40.6}}}, "structure": {"origin_choice": 2, "cell": {"a": 4.596, "c": 10.307}, "sites": [["Sr", "2c", 0.25, 0.25, 0.2622], ["Pd", "2a", 0.75, 0.25, 0], ["Pd", "2c", 0.25, 0.25, 0.6075], ["Sb", "2c", 0.25, 0.25, 0.8653], ["As", "2b", 0.75, 0.25, 0.5]], "relaxed_in": "r²SCAN", "starting_structure": "a calculated one from the Open Quantum Materials Database"}, "ground_state": {"method": "r²SCAN", "program": "dft", "energy_above_hull_meV_per_atom": 0, "magnetic_order": "none"}, "notes_on_the_results": {"notes": ["In 10²¹ V/m², Vzz comes out as +0.08 (asymmetry 0.00) at Pd1 and +0.45 (asymmetry 0.00) at Pd2. That isn't given as a value, since it's what is left of large parts that cancel, on which our codes have disagreed.", "By Löwdin's projections, As's p orbital along the axis of Vzz holds 1.31 electrons, and the two across it 1.12 each on average. These counts move charge from anions to cations, so they compare only between sites with like neighbours, and to about 0.03 electron. In our tests an imbalance of under 0.2 electron followed the gradient poorly.", "At Sr and Sb, a coarser mesh of k-points may change the gradient by up to a quarter, or by 0.04 × 10²¹ V/m² where it is small."]}, "run_times": {"this_property": ["r²SCAN single point with electric field gradients, 2 runs (10 atoms): 13 s (968 k-points) and 14 s (1,800 k-points) on 16 vCPUs (AMD EPYC).", "r²SCAN single point (10 atoms, 384 k-points): 32 s on 4 vCPUs (AMD EPYC).", "Together these used 9.3 vCPU-minutes."]}}